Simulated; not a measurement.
{"formula": "MnAuSb2", "space_group": "Pm", "property": "Mössbauer parameters", "of": {"nucleus": "197Au"}, "method": {"name": "r²SCAN", "program": "dft", "known_error": "Those of linear gold(I) were 11 to 38% too small, and those of square-planar gold(III) up to 1.9 mm/s off, most of all where the measured one is near zero. These runs use the DFT code's usual PAW data, as the ground state did."}, "notes": ["The hyperfine field rests on the calculated magnetic order, leaves out its orbital and dipolar parts, which can be as large, and isn't given as a value. It has hardly been tested at this nucleus, and may be several times off.", "Spin–orbit coupling is left out, which can move the gradients at and beside Au and Sb. In our tests it moved some heavy elements' by next to nothing, and Bi's in Bi₂Se₃ by over half.", "The gradients are those of the magnetic state, whose order, uneven filling of the orbitals or slight distortion can give a site a gradient or an asymmetry that the structure's symmetry forbids.", "The line was fitted to shifts from −1.47 to +2.45 mm/s, so one outside that range may be further off.", "The remaining notes are on the crystal's structure and ground state.", "r²SCAN can give a metal moments that are too large, or that the real one lacks, and can choose the wrong order."], "caution": "The crystal's structure or ground state is in some doubt; see the notes after the results.", "values": {"sites": {"Au": {"isomer_shift_mm_per_s": null, "quadrupole_splitting_mm_per_s": -0.32, "Vzz_1e21_V_per_m2": -2.97, "asymmetry": 0.17, "Vzz_axis": "at 38° to its shortest bond (to Sb)", "contact_hyperfine_field_T": null}}}, "structure": {"cell": {"a": 4.132, "b": 3.915, "c": 5.598, "beta": 104.08}, "sites": [["Mn", "1a", 0, 0, 0], ["Au", "1b", 0.3232, 0.5, 0.3833], ["Sb", "1a", 0.8514, 0, 0.4739], ["Sb", "1b", 0.4659, 0.5, 0.9068]], "relaxed_in": "r²SCAN", "starting_structure": "a calculated one from the Alexandria database"}, "ground_state": {"method": "r²SCAN", "program": "dft", "energy_above_hull_meV_per_atom": 117, "magnetic_order": "ferromagnetic"}, "notes_on_the_results": {"notes": ["The parameters are for atoms at rest. Velocities are for the γ ray of 77.3 keV. The splitting has the sign of eQVzz, for the ground level's tabulated quadrupole moment Q of +547 mb (Stone, IAEA, INDC(NDS)-0833, 2021).", "At Au the isomer shift comes out as +3.19 mm/s.", "At Au the calculation gives a contact hyperfine field of −55.6 T, counted as positive along the crystal's net spin moment.", "By Löwdin's projections in the DFT code, Au's d orbitals hold 9.63 electrons, and dxy + dx²−y² − (dxz + dyz)/2 − dz² is +0.02, with z along the axis of Vzz. These counts move charge from anions to cations, so they compare only between sites with like neighbours, and to about 0.03 electron. A positive imbalance makes Vzz more positive, but uneven p orbitals, which aren't counted, often outweigh it.", "The isomer shift is against a source in Pt, from the density at the nucleus by a straight line that is fitted to the measured shifts of 12 sites. It misses those by nearly a fifth of their range, so the shift isn't given as a value.", "The remaining notes are on the crystal's structure and ground state.", "The crystal's relaxation moved far from the starting structure."]}, "run_times": {"this_property": ["r²SCAN single point with electric field gradients (4 atoms, 11,400 k-points, spin-polarised): 13 min on 16 vCPUs (Intel Xeon).", "r²SCAN single point with electric field gradients on a coarser k-mesh as a check (4 atoms, 4,500 k-points, spin-polarised): 76 s on 16 vCPUs (Intel Xeon).", "r²SCAN single point (4 atoms, 2,304 k-points, spin-polarised): 2.4 min on 16 vCPUs (Intel Xeon).", "Together these used 4.6 vCPU-hours."]}}